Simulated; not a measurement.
{"formula": "CaLaAl3O7", "space_group": "P2_1", "property": "electric field gradients and quadrupole couplings", "method": {"name": "r²SCAN", "program": "dft", "known_error": "In our tests on 74 crystals, 83 quadrupole couplings of various elements lay typically 10% from the measured ones, and within 25% four times in five, though small ones can be far off."}, "notes": ["The gradients are for atoms at rest. Vzz is the tensor's principal value of largest size. A coupling is the size of eQVzz/h, for the isotope's tabulated quadrupole moment Q (Stone, IAEA, INDC(NDS)-0833, 2021). A site's number counts its element's sites in the structure's order.", "The remaining notes are on the crystal's structure and ground state.", "The gap in r²SCAN is typically 20 to 30% too narrow, by our tests."], "caution": "Some of these results are doubtful; see the notes after them.", "values": {"sites": {"Ca": {"Vzz_1e21_V_per_m2": -3.46, "asymmetry": 0.48, "isotope": "43Ca", "quadrupole_coupling_size_MHz": 3.41, "highest_NQR_line_MHz": 0.714}, "La": {"Vzz_1e21_V_per_m2": -17.3, "asymmetry": 0.31, "isotope": "139La", "quadrupole_coupling_size_MHz": 86.3, "highest_NQR_line_MHz": 18.3}, "Al1": {"Vzz_1e21_V_per_m2": -1.89, "asymmetry": 0.49, "Vzz_axis": "towards a neighbouring O", "isotope": "27Al", "quadrupole_coupling_size_MHz": 6.72, "highest_NQR_line_MHz": 1.93}, "Al2": {"Vzz_1e21_V_per_m2": -1.91, "asymmetry": 0.6, "Vzz_axis": "towards a neighbouring O", "isotope": "27Al", "quadrupole_coupling_size_MHz": 6.76, "highest_NQR_line_MHz": 1.91}, "Al3": {"Vzz_1e21_V_per_m2": 0.91, "asymmetry": 0.41, "Vzz_axis": "at 77° to its shortest bond (to O)", "isotope": "27Al", "quadrupole_coupling_size_MHz": 3.24, "highest_NQR_line_MHz": 0.942}, "O1": {"Vzz_1e21_V_per_m2": 1.8, "asymmetry": 0.37, "isotope": "17O", "quadrupole_coupling_size_MHz": 1.12, "highest_NQR_line_MHz": 0.326}, "O2": {"Vzz_1e21_V_per_m2": 1.11, "asymmetry": 0.26, "isotope": "17O", "quadrupole_coupling_size_MHz": 0.688, "highest_NQR_line_MHz": 0.204}, "O3": {"Vzz_1e21_V_per_m2": 1.42, "asymmetry": 0.82, "isotope": "17O", "quadrupole_coupling_size_MHz": 0.877, "highest_NQR_line_MHz": 0.239}, "O4": {"Vzz_1e21_V_per_m2": -1.33, "asymmetry": 0.83, "isotope": "17O", "quadrupole_coupling_size_MHz": 0.82, "highest_NQR_line_MHz": 0.223}, "O5": {"Vzz_1e21_V_per_m2": -1.92, "asymmetry": 0.88, "isotope": "17O", "quadrupole_coupling_size_MHz": 1.19, "highest_NQR_line_MHz": 0.321}, "O6": {"Vzz_1e21_V_per_m2": -1.63, "asymmetry": 0.8, "isotope": "17O", "quadrupole_coupling_size_MHz": 1.01, "highest_NQR_line_MHz": 0.276}, "O7": {"Vzz_1e21_V_per_m2": -0.99, "asymmetry": 0.8, "isotope": "17O", "quadrupole_coupling_size_MHz": 0.611, "highest_NQR_line_MHz": 0.167}}}, "structure": {"cell": {"a": 5.158, "b": 7.807, "c": 7.796, "beta": 90.33}, "sites": [["Ca", "2a", 0.0209, 0, 0.4196], ["La", "2a", 0.0043, 0.6762, 0.0959], ["Al", "2a", 0.4636, 0.194, 0.5991], ["Al", "2a", 0.4579, 0.4813, 0.8853], ["Al", "2a", 0.5007, 0.8364, 0.757], ["O", "2a", 0.2064, 0.9734, 0.1057], ["O", "2a", 0.2004, 0.6922, 0.3877], ["O", "2a", 0.3109, 1.0043, 0.6728], ["O", "2a", 0.298, 0.4148, 0.0762], ["O", "2a", 0.3174, 0.233, 0.4002], ["O", "2a", 0.3061, 0.6799, 0.8534], ["O", "2a", 0.3183, 0.3487, 0.7311]], "relaxed_in": "r²SCAN", "starting_structure": "a calculated one from the Materials Project"}, "ground_state": {"method": "r²SCAN", "program": "dft", "energy_above_hull_meV_per_atom": 10, "magnetic_order": "none"}, "notes_on_the_results": {"notes": ["By Löwdin's projections, Al1's p orbital along the axis of Vzz holds 0.44 electrons, and the two across it 0.41 each on average; Al2's p orbital along the axis of Vzz holds 0.45 electrons, and the two across it 0.41 each on average; Al3's p orbital along the axis of Vzz holds 0.40 electrons, and the two across it 0.41 each on average. These counts move charge from anions to cations, so they compare only between sites with like neighbours, and to about 0.03 electron. In our tests an imbalance of under 0.2 electron followed the gradient poorly.", "Where the asymmetry is near 1, Vzz's sign and axis say little.", "The remaining notes are on the crystal's structure and ground state.", "Learned potentials relaxed some other structures of this formula and put them higher, and DFT didn't calculate them, so one may still be lower."]}, "run_times": {"this_property": ["r²SCAN single point with electric field gradients (24 atoms, 126 k-points): 13 s on 16 vCPUs (AMD EPYC).", "r²SCAN single point (24 atoms, 126 k-points): 18 s on 16 vCPUs (AMD EPYC).", "Together these used 8.3 vCPU-minutes."]}}